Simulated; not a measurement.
{"fragment": "Si2H6", "formula": "Si2H6", "covered_by": "(CH3)3CN*, 5 in the cell, or 2.9 a nm²", "face": "Mo(110)", "about": "Part of a network of reactions for the thermal atomic layer deposition of Mo on itself. The slab was cut from the crystal at rev-vdW-DF2's lattice (a = 3.149 Å), and is 6.7 Å thick, with its lowest 50% of atoms held. In rev-vdW-DF2's tests of this slab with Cl, CO and an adatom, a finer k-mesh than the energies' moved an energy of adsorption by up to 0.03 eV (1.5%), a wider cell (where the site was the same) by 0.02 eV (0.8%), and more held layers by 0.02 eV (0.9%), where the percentages are of those energies' mean size. ", "method": "Plane-wave PAW DFT in our DFT code. rev-vdW-DF2 made the structures and vibrations, from starts that learned potentials proposed, and r²SCAN+rVV10, optB88-vdW and RPBE are single points on those structures. optB88-vdW is close kin to rev-vdW-DF2, so their agreement shows little. RPBE has no dispersion, so it binds large fragments too weakly, to the slab and to each other. A star marks what is adsorbed. Energies are electronic, with no zero-point energy unless they say so. PET-MAD ran with D3 dispersion. The slab is Mo100, with its lowest 50 atoms held, in a cell of 1.75 nm² by 27.5 Å, with a dipole correction. Its k-mesh is 2×2 shifted for structures and 3×3 for energies, which are extrapolated from a Gaussian smearing of 0.2 eV. Each energy had a search for lower electronic states. rev-vdW-DF2's also tested for a magnet, and the other methods have spin only where it found one. In a bond or a structure the slab's atoms are marked (s) and the layer's (l), and z is from the slab's highest atom under the layer alone. Atoms count as bonded within 1.22 times the sum of their covalent radii plus 0.1 Å, and hollows of different stacking aren't told apart. Wavenumbers are with the slab held still, so by the reduced mass the stretch of a bond to one of its atoms is too low, by up to about half where that atom is much the lighter. The layer is held still too, so the stretch of a heavy atom's bond to one of its light atoms can be several times too low. The layer's copies are spectators, and whatever the equation names is added to them. Every structure has that same count, which stay whole on the slab but are arranged anew, and its energy is taken against the layer alone, as its own search arranged it, which needn't be the lowest way. What is added can squeeze the spectators into the rest of a small cell, which can cost more than on a wide face at this coverage. Only a metal atom that is added, bare or in a complex, may bond to spectators, and not if one of its ligands is their like. Any other bond to one counts as another species, and so as another step. Whether such a layer would form, or last at a process's temperature, isn't tested here.", "the_layer_alone_in_rev-vdW-DF2": {"copies_by_their_bonds": {"N to 3 Mo": 5}}, "known_errors": ["Against 9 binding energies of H, O and small molecules on Ru, Rh and Ir, derived from measurements, the mean absolute error was 0.33 eV (29% of the mean size) in rev-vdW-DF2, 0.49 (43%) in r²SCAN+rVV10, 0.33 (29%) in optB88-vdW and 0.29 (25%) in RPBE. In rev-vdW-DF2, all of them were too strong. RPBE's error is mostly that of NH₃ and two alkanes, which it binds too weakly or not at all. In rev-vdW-DF2, 7 differences between them of over 0.2 eV (0.61 on average) were 25% off, and 100% had the right sign. So rev-vdW-DF2 missed our pass mark (0.2 eV and 25%, with differences under 50% off and 85% right in sign). Trends between faces are barely tested. No measured case had a halogen, a precursor or a large ligand, or was on Mo or a compound.", "That check is of clean faces. Among spectators only two values were checked, water's binding among O on Ru and CO's barrier to burning among O on Rh (with 0.44 of a layer, against the measured 0.5), and the mean absolute error was 0.18 eV (20% of the mean size) in rev-vdW-DF2, 0.33 (37%) in r²SCAN+rVV10, 0.18 (21%) in optB88-vdW and 0.27 (30%) in RPBE. These are too few for a pass.", "A lower arrangement may exist. A fragment that is no step's reactant has seldom had such a start.", "Of 161 random states and tops on covered faces, a search twice as long from another seed found one lower by over 0.1 eV for 29 (18%), by 1.12 eV at most, and only a higher one for 25. It found one for 1 of the 2 that had none.", "In 14 random cases with no spin in the narrower cells, VASP's r²SCAN+rVV10 gave the saddles' heights over their two ends within 0.008 eV of this program's on average (1.0% of their mean size), and 0.04 eV at worst."], "search": "The learned potential PET-MAD relaxed 56 starts, and then 32 changes to the lowest. The starts brought the free molecule down onto the layer or into a hole in it, so a lower form may lie behind a barrier. Some were set aside, as it broke up (34 starts). Another learned potential relaxed the lowest again. DFT relaxed 4 of the proposed structures.", "reaction": "Si2H6(g) → Si2H6*", "its_energy_eV": {"covered": {"rev-vdW-DF2": -0.32, "r²SCAN+rVV10": -0.3, "optB88-vdW": -0.45, "RPBE": 0.24, "range": "0.69 eV, 211% of their mean size (0.15 eV without RPBE)", "signs": "differ, but only by RPBE's"}}, "in_rev-vdW-DF2": {"bonded": "it lies clear of the slab", "bonds_to_the_slab_Å": "none, and the nearest contact is 3.84 Å", "own_bonds_Å": {"Si1–H2": 1.5, "Si1–H3": 1.5, "Si1–H4": 1.49, "Si1–Si5": 2.35, "Si5–H6": 1.49, "Si5–H7": 1.5, "Si5–H8": 1.5}, "bader_charge_e": -0.0, "bader_charges_e": {"Si1": 1.97, "H2": -0.65, "H3": -0.64, "H4": -0.65, "Si5": 1.91, "H6": -0.65, "H7": -0.65, "H8": -0.65}, "work_function_eV": {"the_layer_alone": 3.5, "with_it": 3.59}, "wavenumbers_cm-1": "33 46 47 70 76 149 201 370 385 418 610 614 811 886 909 911 924 927 2129 2141 2146 2150 2157 2161", "to_the_nearest_spectators_Å": ["H8–H(l) 2.78", "Si5–H(l) 3.10", "Si1–H(l) 3.15"], "structure_Å": "Si1 0.00 0.00 5.14; H2 1.23 0.68 5.65; H3 -0.17 0.32 3.69; H4 0.19 -1.47 5.29; Si5 -1.86 0.67 6.40; H6 -1.90 2.15 6.56; H7 -1.78 0.06 7.77; H8 -3.13 0.23 5.76; H(l) -5.48 -0.19 4.33; H(l) -2.80 2.77 4.34; H(l) 1.74 -1.42 2.92"}, "notes": ["On the clean face it relaxed to SiH3SiH2* + H*.", "Some of the clean face's values are from a cell of another width."], "doubts": ["Some of these results are doubtful; see the notes after them."], "notes_on_the_results": {"doubts": ["On PET-MAD 34 of 56 starts of Si2H6* broke up, so it may split where it reaches the slab, as most of those starts put it in a ready hole in the layer. Its state is only the lowest that stayed whole."]}, "run_times": ["a search for a fragment's layers with the learned potential PET-MAD (226 atoms): 4,236 s on 16 vCPUs (AMD EPYC).", "anneals by molecular dynamics, and relaxations with a learned potential, and not DFT (170 atoms): 142 s on one shared H100.", "relaxations with a learned potential, and not DFT, 2 runs (170 to 178 atoms): 2 s each on one shared H100.", "rev-vdW-DF2 relaxation of a slab in our DFT code, 8 runs (170 to 178 atoms): 277 to 966 s each on 16 vCPUs (AMD EPYC).", "a run of our DFT code that needed more memory, 3 runs (170 to 178 atoms): 225 to 363 s each on 16 vCPUs (AMD EPYC).", "rev-vdW-DF2 single point on a slab in our DFT code, with a search for lower electronic states, 3 runs (170 to 178 atoms): 303 to 402 s each on 32 vCPUs (AMD EPYC).", "a search for a fragment's poses with the learned potential PET-MAD (108 atoms): 342 s on 16 vCPUs (Intel Xeon).", "a search for a fragment's poses among spectators with the learned potential PET-MAD (178 atoms): 1,016 s on 16 vCPUs (AMD EPYC).", "r²SCAN+rVV10 single point on a slab in our DFT code, with a search for lower electronic states, 2 runs (170 to 178 atoms): 435 to 496 s each on 16 vCPUs (AMD EPYC, Intel Xeon).", "optB88-vdW single point on a slab in our DFT code, with a search for lower electronic states, 2 runs (170 to 178 atoms): 202 to 462 s each on 16 vCPUs (AMD EPYC, Intel Xeon).", "RPBE single point on a slab in our DFT code, with a search for lower electronic states, 2 runs (170 to 178 atoms): 105 to 136 s each on 16 vCPUs (AMD EPYC).", "rev-vdW-DF2 single point on a slab in our DFT code, with a search for lower electronic states (170 atoms): 106 s on 16 vCPUs (AMD EPYC).", "rev-vdW-DF2 force constants of an adsorbate by finite differences in our DFT code, 2 runs (178 atoms): 989 to 1,168 s each on 16 vCPUs (AMD EPYC)."]}